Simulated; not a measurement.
{"formula": "TaNiIr", "space_group": "P6_3/mmc", "property": "relaxed structure and formation energy", "method": {"name": "r²SCAN", "program": "dft", "known_error": "On alloys and other crystals with few anions or none in our tests, it missed measured formation enthalpies by 0.05 eV per atom and volumes by 1.5% on average. Its competing phases and elements may have used any of our builds. Put on one zero, their energies agreed within 0.13 meV per atom in nine of ten, but about one magnetic run in fifty ended in another state."}, "notes": ["A learned potential took the relaxation's first steps, and DFT finished it. No distortion of lower symmetry was looked for, except any that an order of spins or orbitals brings, so the crystal may be unstable against one.", "The values with spin–orbit coupling rest on a further run, with no atom moved. All the others leave it out.", "The hull is built from a list of measured and predicted phases of these elements, in the same method. Most of those were relaxed by a learned potential and then loosely by DFT, which in a few left the potential's cell as it was.", "In our tests the cohesive energies of 22 transition metals missed by 0.4 eV per atom on average, and a compound carries its elements' errors in proportion.", "The states at the Fermi level are averaged over about 0.1 eV.", "The formation energy is relative to bcc Ta, ferromagnetic fcc Ni and fcc Ir.", "Our list of phases has no other structure of this formula, so none was compared."], "values": {"formation_energy_eV_per_atom": -0.515, "energy_above_hull_meV_per_atom": 33, "cohesive_energy_eV_per_atom": 7.09, "band_gap_eV": 0.0, "states_at_fermi_level_per_eV_per_atom": 0.21, "unenhanced_sommerfeld_coefficient_mJ_per_K2_per_mol_of_atoms": 0.5, "density_g_per_cm3": 17.14, "volume_Å3_per_atom": 13.95, "magnetic_order": "none", "formation_energy_with_spin_orbit_eV_per_atom": -0.525, "band_gap_with_spin_orbit_eV": 0.0, "states_at_fermi_level_with_spin_orbit_per_eV_per_atom": 0.21, "dimensions_of_bonding": 3, "is_polar": false, "nearest_neighbours_Å": {"Ta–Ni": 2.45, "Ir–Ir": 2.68}, "neighbours": {"Ta": "5 Ni (3 at 2.45 and 2 at 2.68 Å) and 6 Ir at 2.79 Å", "Ni": "5 Ta (3 at 2.45 and 2 at 2.68 Å) and 6 Ir at 2.79 Å", "Ir": "2 Ir at 2.68 Å, 6 Ta at 2.79 Å and 6 Ni at 2.79 Å"}, "shortest_distances_of_other_pairs_Å": {"Ta–Ta": 3.63, "Ni–Ni": 3.63}, "lowest_mixture_of_other_formulas": [{"formula": "TaNi2Ir", "space_group": "Cmcm", "share_of_atoms": 0.667, "formation_energy_eV_per_atom": -0.496, "structure_is_from": "OQMD"}, {"formula": "TaIr", "space_group": "Cmcm", "share_of_atoms": 0.333, "formation_energy_eV_per_atom": -0.652, "structure_is_by_analogy": true}], "energy_above_that_mixture_meV_per_atom": 33}, "structure": {"cell": {"a": 4.248, "c": 5.357}, "sites": [["Ta", "2c", "1/3", "2/3", 0.25], ["Ni", "2d", "1/3", "2/3", 0.75], ["Ir", "2a", 0, 0, 0]], "relaxed_in": "r²SCAN", "before_relaxation": {"source": "a calculated one from the Alexandria database", "space_group": "P6_3/mmc", "cell": {"a": 4.287, "c": 5.396}, "sites": [["Ta", "2c", "1/3", "2/3", 0.25], ["Ni", "2d", "1/3", "2/3", 0.75], ["Ir", "2a", 0, 0, 0]]}}, "notes_on_the_results": {"notes": ["The TaIr in the mixture lies 11 meV per atom below a measured form, which is in space group Pmma (COD 1523600).", "No lower state came from starting with parallel spins.", "Its electrons could fill whole bands, but these overlap the next by at least 0.73 eV."]}, "run_times": {"relaxation_and_ground_state": ["The learned potential PET-OMat, first guess at the structure, which DFT may not use (6 atoms): 12 s on 4 vCPUs (AMD EPYC).", "r²SCAN single point, 5 runs (6 atoms): from 7 s (567 k-points, light settings) to 10 s (1,296 k-points) on 4 vCPUs (AMD EPYC), summing to 42 s.", "r²SCAN relaxation (6 atoms, 567 k-points, 5 steps): 9 s on 4 vCPUs (AMD EPYC).", "r²SCAN single point with band energies (6 atoms, 648 k-points, bands at 218 k-points): 10 s on 4 vCPUs (AMD EPYC).", "r²SCAN single point with density of states (6 atoms, 294 k-points, 2,352-point k-mesh for the density of states): 9 s on 4 vCPUs (AMD EPYC).", "r²SCAN+SOC single point with density of states (6 atoms, 294 k-points, 2,352-point k-mesh for the density of states): 12 s on 16 vCPUs (AMD EPYC).", "Together these used 8.7 vCPU-minutes."]}}